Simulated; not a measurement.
{"formula": "RbCu2MnCl8", "space_group": "P-1", "property": "magnetic ground state among collinear orders", "method": {"name": "r²SCAN+U+rVV10 (U = 3 eV on Cu and 1.7 eV on Mn)", "program": "dft", "known_error": "On oxides and halides with a U in our tests, it told rightly whether a magnet has a net moment or is an antiferromagnet in 158 of 184, missed measured ordered moments by 0.3 μB on average, and gave an order to 10 of 11 that really have none. Its competing phases and elements may have used any of our builds. Put on one zero, their energies agreed within 0.13 meV per atom in nine of ten, but about one magnetic run in fifty ended in another state."}, "notes": ["The moments are spins alone, and a site's is that within a sphere whose radius is about 0.4 of its atom's shortest bond.", "A label such as Cl1 counts that element's sites, in the structure's order.", "In our tests on five chlorides and bromides, the gap in r²SCAN with a U was up to 1.5 eV too narrow.", "Where Cu is beyond divalent, the gap and the moments can be false: r²SCAN with a U gave both to LaCuO₃, whose films are paramagnetic metals (Wang et al., arXiv:2504.07369, 2025)."], "caution": "Some of these results are doubtful; see the notes after them.", "values": {"magnetic_order": "antiferromagnetic", "kind_of_order_is_decided_in_this_method": true, "net_moment_μB_per_formula_unit": 0.0, "site_moments_μB": {"Cu": [0.6, -0.6], "Mn": [3.76, -3.76], "Cl1": [0.04, -0.04], "Cl2": [0.1, -0.1], "Cl3": [0.12, -0.12], "Cl4": [0.15, -0.15]}, "list_of_orders": [{"order": "the ground state's order (spins opposed in all of the Cu–Mn pairs at 3.24 Å, none of the Cu–Cu pairs at 3.39 Å, all of the Cu–Mn pairs at 4.45 Å and all of the Cu–Cu pairs at 6.31 Å)", "energy_meV_per_magnetic_atom": -4.6}, {"order": "spins opposed in all of the Cu–Mn pairs at 3.24 Å, none of the Cu–Cu pairs at 3.39 Å, none of the Cu–Mn pairs at 4.45 Å and all of the Cu–Cu pairs at 6.31 Å", "energy_meV_per_magnetic_atom": -4.1}, {"order": "spins opposed in all of the Cu–Mn pairs at 3.24 Å, all of the Cu–Cu pairs at 3.39 Å, all of the Cu–Mn pairs at 4.45 Å and all of the Cu–Cu pairs at 6.31 Å", "energy_meV_per_magnetic_atom": -1.8}, {"order": "Cu opposed to Mn (spins opposed in all of the Cu–Mn pairs at 3.24 Å, none of the Cu–Cu pairs at 3.39 Å, all of the Cu–Mn pairs at 4.45 Å and none of the Cu–Cu pairs at 6.31 Å)", "energy_meV_per_magnetic_atom": -1.6}, {"order": "parallel spins", "energy_meV_per_magnetic_atom": 0}]}, "structure": {"cell": {"a": 5.83, "b": 6.333, "c": 8.513, "alpha": 73.73, "beta": 76.91, "gamma": 85.37}, "sites": [["Rb", "1a", 0, 0, 0], ["Cu", "2i", 0.5392, 0.5005, 0.7963], ["Mn", "1g", 0, 0.5, 0.5], ["Cl", "2i", 0.1351, 0.5256, 0.764], ["Cl", "2i", 0.2573, 0.7682, 0.3292], ["Cl", "2i", 0.2979, 0.2469, 0.4503], ["Cl", "2i", 0.4696, 0.2452, 0.0514]], "relaxed_in": "r²SCAN+U+rVV10 (U = 3 eV on Cu and 1.7 eV on Mn)", "starting_structure": "a calculated one from the Alexandria database"}, "ground_state": {"method": "r²SCAN+U+rVV10", "program": "dft", "energy_above_hull_meV_per_atom": 58}, "notes_on_the_results": {"notes": ["By their coarse meshes of k-points, the list's energies can be several meV off.", "The crystal's relaxation moved far from the starting structure.", "Spins are opposed in all of the Cu–Mn pairs at 3.24 Å and in none of the Cu–Cu pairs at 3.39 Å. The spins form alternating (2 −1 0) layers, 2.6 Å apart.", "This is the lowest state found from 20 collinear starts. The list's distances and energies, per Cu or Mn atom, are from rougher runs with fewer k-points, on the structure relaxed from parallel spins. With the full k-points, and relaxed only where that promised a gain, this state lies 4.6 meV per Cu or Mn atom below parallel spins. Relaxing this order promised next to no gain, so its structure is the one to which the parallel start relaxed. The list leaves out further states, from −0.9 up.", "The electrons with a U may settle in several states, and this is the lowest that a search found in this cell."]}}